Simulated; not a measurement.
{"formula": "Mo2SeS3", "space_group": "P3m1", "property": "self-trapping of a carrier as a small polaron", "of": {"carrier": "electron"}, "method": {"name": "r²SCAN+rVV10 supercell at one k-point, searched from several distortions in PBEsol, with the carrier's self-interaction avoided by taking its energy from an orbital of the distorted, neutral cell and its forces from a run with a twentieth of it", "program": "VASP 6.6.1, with our DFT code for the permittivities", "known_error": "In 34 cases in oxides and halides, of which only three were free holes, it agreed with measurement on whether a carrier traps itself."}, "notes": ["A starting distortion around a single atom was calculated for Mo, and for no other element.", "Only a few of the crystal's bonds and sites were distorted, so a trap elsewhere isn't ruled out."], "caution": "The crystal's structure or ground state is in some doubt; see the notes after the results.", "structure": {"cell": {"a": 3.205, "c": 12.595}, "sites": [["Mo", "1a", 0, 0, 0], ["Mo", "1b", "1/3", "2/3", 0.4899], ["Se", "1a", 0, 0, 0.6252], ["S", "1a", 0, 0, 0.3682], ["S", "1b", "1/3", "2/3", 0.1228], ["S", "1b", "1/3", "2/3", 0.8773]], "relaxed_in": "r²SCAN+rVV10", "starting_structure": "a calculated one from the Materials Project"}, "values": {"trapping_energy_eV": 0.0}, "ground_state": {"method": "r²SCAN+rVV10", "program": "our DFT code", "energy_above_hull_meV_per_atom": 7, "magnetic_order": "none"}, "notes_on_the_results": {"notes": ["The supercell has 54 atoms, and its images lie 9.6 Å apart. In that cell, at one mean-value k-point, away from Γ, VASP relaxed three starting distortions with PBEsol, in which none bound the electron, and then the likeliest of them with r²SCAN+rVV10. In r²SCAN+rVV10, at that k-point, the undistorted cell's lowest empty orbital is 91% on Mo and 9% on S, counting only what lies within spheres about the atoms, which would miss much of it if it is s-like.", "No self-trapped electron was found. From the likeliest starting structure it spread too far to count as localised in both functionals, even when the forces that it exerts on the atoms were artificially increased. So the trapping energy is given as 0. A large polaron, wider than the cell, isn't ruled out.", "The remaining notes are on the crystal's structure and ground state.", "An estimate puts this formula's other structure higher. It rests on a stored DFT result in our DFT code's r²SCAN, shifted by a fit to the scale of our DFT code's r²SCAN+rVV10. Only the shift depends on a structure that a learned potential relaxed.", "At its size, the gap in r²SCAN+rVV10 is typically 20 to 40% too narrow, by our tests, and can be under half the real one."]}, "run_times": {"this_property": ["Our DFT code, r²SCAN single point, 2 runs (6 atoms): 5 s (98 k-points) and 9 s (432 k-points) on 4 vCPUs (Intel Xeon).", "Our DFT code, r²SCAN single point with band energies, 2 runs (6 atoms, 225 k-points): 8 s (bands at 17 k-points) and 17 s (bands at 179 k-points) on 4 vCPUs (Intel Xeon).", "Our DFT code, r²SCAN DFPT Γ-point phonons, permittivity and Born charges with their ground state (6 atoms, 225 k-points, 225-point k-mesh for the density and further k-points of its own for the field's response): 19 s on 16 vCPUs (AMD EPYC)."]}}